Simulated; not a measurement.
{"series": "Permittivity and gap: anatase TiO₂, as a (001) film strained towards the lattice of SrVO₃", "what_changes": "the share of the misfit", "about": "These values are gathered from the members' own records, and the series may have further members that aren't given here. A pair of members is compared in the methods that have both. The methods disagree on it if two put it in opposite orders, each by more than any stated margin, and it's otherwise too close to tell if one is within that margin. Signs are counted likewise. A percentage is null where the mean size is within the margin. Agreement between methods doesn't show that they're right.", "quantities": [{"quantity": "1000 over the static permittivity normal to the film", "methods_and_checks": ["DFT in VASP at 0 K, in small ordered cells, from structures that the learned potential PET-MAD proposed. Each functional has its own relaxations. A ferroelectric cell's permittivity is that of one frozen domain. So a dopant or strain that makes it more polar can lower it here, and yet raise it at room temperature, by bringing the Curie point nearer. No such permittivity has a check against measurements. Of the checks against measurements that bear on such cells, r²SCAN+rVV10 passed 1 and missed 3, as the members' records say."], "members": [{"member": "0%", "r²SCAN+rVV10": 36.0, "PBEsol": 33.8, "LDA": 36.5}, {"member": "50%", "r²SCAN+rVV10": 36.3, "PBEsol": 34.0, "LDA": 36.6}, {"member": "100%", "r²SCAN+rVV10": 36.7, "PBEsol": 34.4, "LDA": 36.8}], "agreement": {"margin": 0.5, "all methods": {"on_each_member's_sign": {"agree": 3, "disagree": 0}, "on_each_pair's_order": {"agree": 0, "disagree": 0, "too_close_to_tell": 3}}, "PBEsol against r²SCAN+rVV10": {"on_each_member's_sign": {"agree": 3, "disagree": 0}, "on_each_pair's_order": {"agree": 1, "disagree": 0, "too_close_to_tell": 2}, "mean_difference": -2.27, "mean_absolute_difference_as_percent_of_the_mean_size": 6.2, "mean_absolute_difference_in_changes_between_members_as_percent_of_their_mean_size": null}, "LDA against r²SCAN+rVV10": {"on_each_member's_sign": {"agree": 3, "disagree": 0}, "on_each_pair's_order": {"agree": 0, "disagree": 0, "too_close_to_tell": 3}, "mean_difference": 0.3, "mean_absolute_difference_as_percent_of_the_mean_size": 0.8, "mean_absolute_difference_in_changes_between_members_as_percent_of_their_mean_size": null}}}, {"quantity": "1000 over the mean static permittivity", "methods_and_checks": ["DFT in VASP at 0 K, in small ordered cells, from structures that the learned potential PET-MAD proposed. Each functional has its own relaxations. A ferroelectric cell's permittivity is that of one frozen domain. So a dopant or strain that makes it more polar can lower it here, and yet raise it at room temperature, by bringing the Curie point nearer. No such permittivity has a check against measurements. Of the checks against measurements that bear on such cells, r²SCAN+rVV10 passed 1 and missed 3, as the members' records say."], "members": [{"member": "0%", "r²SCAN+rVV10": 20.9, "PBEsol": 19.2, "LDA": 22.4}, {"member": "50%", "r²SCAN+rVV10": 18.7, "PBEsol": 17.1, "LDA": 20.8}, {"member": "100%", "r²SCAN+rVV10": 16.2, "PBEsol": 14.8, "LDA": 19.0}], "agreement": {"margin": 0.4, "all methods": {"on_each_member's_sign": {"agree": 3, "disagree": 0}, "on_each_pair's_order": {"agree": 3, "disagree": 0}}, "PBEsol against r²SCAN+rVV10": {"on_each_member's_sign": {"agree": 3, "disagree": 0}, "on_each_pair's_order": {"agree": 3, "disagree": 0}, "mean_difference": -1.57, "mean_absolute_difference_as_percent_of_the_mean_size": 8.4, "mean_absolute_difference_in_changes_between_members_as_percent_of_their_mean_size": 6.4}, "LDA against r²SCAN+rVV10": {"on_each_member's_sign": {"agree": 3, "disagree": 0}, "on_each_pair's_order": {"agree": 3, "disagree": 0}, "mean_difference": 2.13, "mean_absolute_difference_as_percent_of_the_mean_size": 11.5, "mean_absolute_difference_in_changes_between_members_as_percent_of_their_mean_size": 27.7}}}, {"quantity": "the permittivity between fields of ±1 MV/cm normal to the film", "methods_and_checks": ["DFT in VASP at 0 K, in small ordered cells, from structures that the learned potential PET-MAD proposed. Each functional has its own relaxations. Of the checks against measurements that bear on such cells, r²SCAN+rVV10 passed none and missed 1, as the members' records say."], "members": [{"member": "0%", "r²SCAN+rVV10": 27.8, "PBEsol": 29.6, "LDA": 27.4}, {"member": "50%", "r²SCAN+rVV10": 27.6, "PBEsol": 29.4, "LDA": 27.3}, {"member": "100%", "r²SCAN+rVV10": 27.3, "PBEsol": 29.1, "LDA": 27.1}], "agreement": {"margin": 0.8, "all methods": {"on_each_member's_sign": {"agree": 3, "disagree": 0}, "on_each_pair's_order": {"agree": 0, "disagree": 0, "too_close_to_tell": 3}}, "PBEsol against r²SCAN+rVV10": {"on_each_member's_sign": {"agree": 3, "disagree": 0}, "on_each_pair's_order": {"agree": 0, "disagree": 0, "too_close_to_tell": 3}, "mean_difference": 1.8, "mean_absolute_difference_as_percent_of_the_mean_size": 6.5, "mean_absolute_difference_in_changes_between_members_as_percent_of_their_mean_size": null}, "LDA against r²SCAN+rVV10": {"on_each_member's_sign": {"agree": 3, "disagree": 0}, "on_each_pair's_order": {"agree": 0, "disagree": 0, "too_close_to_tell": 3}, "mean_difference": -0.3, "mean_absolute_difference_as_percent_of_the_mean_size": 1.1, "mean_absolute_difference_in_changes_between_members_as_percent_of_their_mean_size": null}}}, {"quantity": "the gap, in eV", "methods_and_checks": ["DFT in VASP at 0 K, in small ordered cells, from structures that the learned potential PET-MAD proposed. Each functional has its own relaxations, but for the hybrids and any G₀W₀, which are on the r²SCAN+rVV10 structures. Of the checks against measurements that bear on such cells, HSE06 passed 1 and missed none, as the members' records say."], "members": [{"member": "0%", "r²SCAN+rVV10": 2.55, "PBEsol": 2.14, "LDA": 2.11, "HSE06": 3.69, "dielectric-dependent hybrid": 3.5}, {"member": "50%", "r²SCAN+rVV10": 2.49, "PBEsol": 2.09, "LDA": 2.06, "HSE06": 3.63, "dielectric-dependent hybrid": 3.43}, {"member": "100%", "r²SCAN+rVV10": 2.43, "PBEsol": 2.04, "LDA": 2.01, "HSE06": 3.57, "dielectric-dependent hybrid": 3.37}], "agreement": {"margin": 0.02, "all methods": {"on_each_member's_sign": {"agree": 3, "disagree": 0}, "on_each_pair's_order": {"agree": 3, "disagree": 0}}, "PBEsol against r²SCAN+rVV10": {"on_each_member's_sign": {"agree": 3, "disagree": 0}, "on_each_pair's_order": {"agree": 3, "disagree": 0}, "mean_difference": -0.4, "mean_absolute_difference_as_percent_of_the_mean_size": 16.1, "mean_absolute_difference_in_changes_between_members_as_percent_of_their_mean_size": 16.7}, "LDA against r²SCAN+rVV10": {"on_each_member's_sign": {"agree": 3, "disagree": 0}, "on_each_pair's_order": {"agree": 3, "disagree": 0}, "mean_difference": -0.43, "mean_absolute_difference_as_percent_of_the_mean_size": 17.3, "mean_absolute_difference_in_changes_between_members_as_percent_of_their_mean_size": 16.7}, "HSE06 against r²SCAN+rVV10": {"on_each_member's_sign": {"agree": 3, "disagree": 0}, "on_each_pair's_order": {"agree": 3, "disagree": 0}, "mean_difference": 1.14, "mean_absolute_difference_as_percent_of_the_mean_size": 45.8, "mean_absolute_difference_in_changes_between_members_as_percent_of_their_mean_size": 0.0}, "dielectric-dependent hybrid against r²SCAN+rVV10": {"on_each_member's_sign": {"agree": 3, "disagree": 0}, "on_each_pair's_order": {"agree": 3, "disagree": 0}, "mean_difference": 0.943, "mean_absolute_difference_as_percent_of_the_mean_size": 37.9, "mean_absolute_difference_in_changes_between_members_as_percent_of_their_mean_size": 8.3}}}]}